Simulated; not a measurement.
{"formula": "MnPd2Au", "space_group": "P4/mmm", "property": "Bader charges", "method": {"name": "r²SCAN, with Bader's analysis of the density", "program": "our DFT code", "known_error": "In our tests on over 100 crystals, our DFT code's and VASP's mean charges of an element differed by 0.01 e in the median, and by about 0.3 e at most, in perchlorates, where our DFT code's match a calculation with all the electrons."}, "notes": ["A Bader charge is not an oxidation state: in a salt it's usually smaller, and in an alloy it also counts how the atoms share the space.", "Our own script averages the atoms' charges, and gives any maximum of the density on a bond between two like atoms of a non-metal or metalloid to those atoms.", "Electrons between the atoms, as in an electride, count as an atom's unless the density has a maximum there.", "The values leave out spin–orbit coupling.", "The remaining notes are on the crystal's structure and ground state.", "r²SCAN can give a metal moments that are too large, or that the real one lacks, and can choose the wrong order."], "values": {"mean_charges_e": {"Mn": 1.02, "Pd": -0.27, "Au": -0.47}, "mean_basin_volumes_Å3": {"Mn": 10.9, "Pd": 16.3, "Au": 18.5}}, "structure": {"cell": {"a": 4.009, "c": 3.852}, "sites": [["Mn", "1a", 0, 0, 0], ["Pd", "2e", 0, 0.5, 0.5], ["Au", "1c", 0.5, 0.5, 0]], "relaxed_in": "r²SCAN", "starting_structure": "a calculated one from the Alexandria database"}, "ground_state": {"method": "r²SCAN", "program": "our DFT code", "energy_above_hull_meV_per_atom": 0, "magnetic_order": "ferromagnetic"}, "run_times": {"this_property": ["Our DFT code, r²SCAN single point with Bader charges (4 atoms, 3,456 k-points, spin-polarised): 87 s on 4 vCPUs (AMD EPYC)."]}}